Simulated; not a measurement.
{"formula": "Rb2MnSc2S6", "space_group": "C2/m", "property": "Bader charges", "method": {"name": "r²SCAN, with Bader's analysis of the density", "program": "our DFT code", "known_error": "In our tests on over 100 crystals, our DFT code's and VASP's mean charges of an element differed by 0.01 e in the median, and by about 0.3 e at most, in perchlorates, where our DFT code's match a calculation with all the electrons."}, "notes": ["A Bader charge is not an oxidation state: in a salt it's usually smaller, and in an alloy it also counts how the atoms share the space.", "Our own script averages the atoms' charges, and gives any maximum of the density on a bond between two like atoms of a non-metal or metalloid to those atoms.", "The remaining notes are on the crystal's structure and ground state.", "r²SCAN can choose the wrong magnetic order, or give one to a crystal that really has none."], "caution": "The crystal's structure or ground state is in some doubt; see the notes after the results.", "structure": {"cell": {"a": 6.38, "b": 10.976, "c": 8.09, "beta": 106.16}, "sites": [["Rb", "4g", 0, 0.1718, 0], ["Mn", "2c", 0, 0, 0.5], ["Sc", "4h", 0, 0.3327, 0.5], ["S", "4i", 0.2497, 0, 0.3255], ["S", "8j", 0.2189, 0.155, 0.6762]], "relaxed_in": "r²SCAN", "starting_structure": "a calculated one from the Alexandria database"}, "values": {"mean_charges_e": {"Rb": 0.83, "Mn": 1.39, "Sc": 1.88, "S": -1.13}, "mean_basin_volumes_Å3": {"Rb": 27.4, "Mn": 9.4, "Sc": 10.1, "S": 29.6}}, "ground_state": {"method": "r²SCAN", "program": "our DFT code", "energy_above_hull_meV_per_atom": 31, "magnetic_order": "ferromagnetic", "kind_of_order_is_decided_in_this_method": false}, "notes_on_the_results": {"notes": ["The basins leave out 4% of the cell, where the density is under 0.001 electrons per bohr³.", "The remaining notes are on the crystal's structure and ground state.", "The magnetic order is undecided, since the lowest states are too close to rank with confidence.", "Without a U, the gap in r²SCAN of a compound with moments on an open d shell can be several times too narrow."]}, "run_times": {"this_property": ["Our DFT code, r²SCAN single point with Bader charges (11 atoms, 192 k-points, spin-polarised): 31 s on 16 vCPUs (Intel Xeon)."]}}